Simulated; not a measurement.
{"material": "amorphous ZnSnO₃", "defect": "F in place of O", "method": "These results are calculated by density functional theory, in the hybrid HSE06 unless a key names another functional. The film is modelled by 6 periodic cells, with no surface, which were chosen from 8 for a low energy and a wide gap. First the learned potential PET-MAD-S 1.6 quenched them from the melt at about 60 K/ps, with springs to keep hot anions from pairing. r²SCAN then aged each by keeping whichever of over 100 local disturbances lowered it, and r²SCAN+rVV10 relaxed it to zero stress. Plain r²SCAN then relaxed its atoms once more. Each site is a random O atom of a cell. The film only relaxes about the defect, and isn't melted or annealed with it, so an impurity that was there during growth may be bonded otherwise. Our plane-wave PAW DFT code relaxed each charge at fixed volume and spin, first in r²SCAN (500 eV) from distorted starts and from the neighbouring charges' structures, and then in HSE06 (450 eV) from the best of those, at the k-point (¼, ¼, ¼), with Γ too for the band edges. Spin–orbit coupling and zero-point motion are left out. Charged cells have Kumagai and Oba's correction, and vertical levels that of Gake et al., both in our own code, with the film's dielectric constants from perturbation theory in r²SCAN, at Γ in one to three of its cells.", "known_error": "In our tests, mostly on vacancies, H and main-group guests in oxides and nitrides, a site's thermodynamic level in HSE06 moved by 0.05 eV in VASP at the same structures (root mean square), by 0.2 in a cell four times as large, and by 0.2 with 60% more starts, which moved a mean of six sites by 0.1. Most hardly moved, and a few by 1 eV or more. Those starts moved HSE06's vertical levels by 0.4 eV, and formation energies in both HSE06 and r²SCAN by 0.2, apart from two sites in Si₃N₄. Where we compared them, HSE06's gaps of such cells lay from about 1.5 eV under measured ones (SiO₂ and AlN) to about 1 over (Nb₂O₅), so whether a level near an edge is in a real film's gap isn't settled.", "check_against_measurements": "In HSE06, eleven vertical levels in amorphous oxides were 0.9 eV from measured absorption, photoemission and detrapping energies (root mean square), which misses our bar of 0.6, though an absorption also has the attraction that these leave out. The error in a change was 1.2 eV, against 2.1 for predicting none. HSE06's thermodynamic levels in two silicate glasses failed against redox potentials in melts: under 80% of pairs were in order, and changes were worse than predicting none. A melt compensates each charge and these cells don't, and the errors follow the defect's charge, by about 1 eV for each unit.", "definitions": "A level is the Fermi level at which two relaxed charges are equal in energy, whatever barrier lies between them. A vertical level keeps the atoms of its first charge, and has no attraction between electron and hole. Each method's edges are its own highest filled and lowest empty levels of the same cell with nothing added. They can be tail states, and they and the film's own traps can lie on the miscoordinated atoms that a fast quench leaves. U is the level at which a charge gains an electron less that at which it loses one. It is given only at sites where every carrier is on or beside the defect, so its mean needn't be the difference of the mean levels. A carrier counts as spread if under about half of it lies in a sphere of 15 atoms' volume. So small a cell can't hold a shallow, hydrogen-like state. A state with no unpaired electron is spin-restricted. Each method has its own state of each charge, which is the lowest that it found, except that one with a spread carrier has to be 0.7 eV lower to count, and one with a carrier trapped elsewhere 0.5 eV. Charges that weren't tried can be lower, as the film itself can trap further carriers. A bond is any contact within 0.45 Å of the covalent radii's sum that no third atom bridges at over 80°. Formation energies have the Fermi level at the method's own valence edge, and exchange atoms with F₂ molecules and O₂ molecules. They leave out what the glass itself gained, where undoing the defect shows a gain. An atom's spin or share is that in its Voronoi cell.", "charges_tried": ["+1", "0", "−1"], "site": "6 of 6", "place_angstrom": [4.6, 8.67, 2.99], "bonds_of_the_O_that_was_there_in_r2scan": "Zn at 1.96, Sn at 2.06, Zn at 2.17, Sn at 2.33 Å", "the_host_cells_atoms_by_number_of_bonds_in_r2scan": {"O": {"3": 43, "4": 20}, "Sn": {"5": 6, "6": 15}, "Zn": {"4": 16, "5": 5}}, "structure_before_relaxing_made_from_the_r2scan_host": {"lattice_angstrom": [[10.931, -0.06, -0.038], [-0.057, 10.764, -0.009], [-0.039, -0.009, 11.216]], "positions_angstrom": {"O1": [8.85, 0.82, 0.41], "O2": [0.03, 9.98, 2.48], "O3": [3.78, 0.92, 6.0], "O4": [9.13, 6.54, 5.35], "O5": [6.94, 2.47, 2.72], "O6": [0.09, 7.4, 3.5], "O7": [7.5, 9.18, 10.05], "O8": [3.66, 3.14, 4.32], "O9": [6.67, 7.82, 4.94], "O10": [1.49, 5.23, 7.82], "O11": [2.49, 6.38, 4.69], "O12": [9.9, 8.09, 0.79], "O13": [5.19, 1.1, 9.05], "O14": [1.04, 8.43, 9.97], "O15": [1.39, 2.72, 6.97], "O16": [0.16, 9.62, 6.33], "O17": [8.4, 1.33, 8.66], "O18": [10.15, 7.43, 7.9], "O19": [6.67, 2.05, 6.4], "O20": [10.23, 5.59, 9.91], "O21": [7.55, 6.45, 10.49], "O22": [5.57, 5.61, 3.37], "O23": [9.93, 2.51, 2.31], "O24": [7.69, 4.59, 1.11], "O25": [5.06, 8.12, 0.39], "O26": [9.46, 3.15, 10.82], "O27": [7.79, 9.44, 2.19], "O28": [5.07, 5.14, 11.92], "O29": [5.25, 8.93, 8.5], "O30": [5.09, 5.97, 9.47], "O31": [0.3, 4.28, 4.61], "O32": [3.5, 3.14, 10.13], "O33": [3.05, 5.8, 2.16], "O34": [7.09, 6.81, 7.83], "O35": [1.99, 7.91, 7.73], "O36": [4.65, 6.7, 6.61], "O37": [9.16, 1.73, 5.3], "O38": [0.8, 2.66, 9.71], "O39": [2.32, 9.14, 4.65], "O40": [3.38, 0.27, -0.01], "O41": [0.52, 0.4, 0.07], "O42": [6.07, 10.71, 4.37], "O43": [2.33, 0.14, 8.51], "O44": [4.39, 9.18, 6.18], "O45": [8.46, 4.35, 4.12], "O46": [1.25, 1.35, 3.98], "O47": [6.56, 2.66, 10.96], "O48": [4.16, 3.8, 7.36], "O49": [7.84, 9.45, 6.82], "O50": [10.45, 5.29, 1.55], "O51": [6.58, 4.74, 5.91], "O52": [3.79, 0.43, 2.8], "O53": [4.28, 2.77, 1.44], "O54": [10.21, 10.38, 8.95], "O55": [8.44, 6.71, 2.8], "O56": [9.21, 9.49, 4.53], "O57": [6.89, 4.1, 8.69], "O58": [9.34, 4.28, 7.21], "O59": [1.84, 5.34, 10.55], "O60": [5.78, 0.16, 0.94], "O61": [2.3, 8.64, 1.45], "O62": [1.64, 3.3, 1.23], "Sn63": [4.01, 10.29, 4.56], "Sn64": [5.57, 5.25, 7.63], "Sn65": [2.43, 3.54, 8.43], "Sn66": [6.09, 7.77, 9.91], "Sn67": [9.93, 1.39, 9.9], "Sn68": [8.26, 2.65, 1.21], "Sn69": [8.15, 3.34, 5.93], "Sn70": [9.49, 8.31, 6.16], "Sn71": [0.61, 9.2, 0.56], "Sn72": [0.19, 4.24, 11.27], "Sn73": [0.83, 6.62, 9.08], "Sn74": [0.87, 9.58, 8.2], "Sn75": [7.26, 6.0, 4.41], "Sn76": [6.1, 8.25, 6.81], "Sn77": [6.52, 4.71, 10.6], "Sn78": [9.45, 8.53, 2.76], "Sn79": [2.96, 7.67, 6.04], "Sn80": [4.05, 9.67, 1.27], "Sn81": [3.22, 4.43, 0.62], "Sn82": [4.84, 1.62, 10.95], "Sn83": [10.13, 5.52, 3.56], "Zn84": [8.95, 6.29, 0.67], "Zn85": [6.49, 8.99, 3.42], "Zn86": [2.28, 2.12, 5.45], "Zn87": [10.54, 2.41, 4.13], "Zn88": [4.13, 10.63, 7.94], "Zn89": [0.66, 10.25, 4.46], "Zn90": [6.7, 2.13, 8.45], "Zn91": [7.51, 10.12, 0.45], "Zn92": [8.22, 10.15, 8.62], "Zn93": [5.88, 4.02, 2.28], "Zn94": [1.99, 7.36, 3.0], "Zn95": [-0.34, 0.94, 1.79], "Zn96": [8.82, 5.83, 8.37], "Zn97": [3.6, 5.01, 3.98], "Zn98": [4.89, 2.59, 5.84], "Zn99": [4.8, 6.81, 1.9], "Zn100": [5.79, 1.03, 2.75], "Zn101": [7.88, 0.27, 5.33], "Zn102": [1.96, 1.11, 10.2], "Zn103": [0.22, 4.29, 6.56], "Zn104": [2.72, 2.17, 2.69], "F105": [4.6, 8.67, 2.99]}}, "gap_in_hse06_ev": 2.66, "gap_in_r2scan_ev": 1.42, "levels": [{"charges": "+1/0", "above_valence_edge_in_hse06_ev": null, "below_conduction_edge_in_hse06_ev": null, "notes_on_hse06": ["Here there is no value, as a carrier is spread over the cell at charge 0."]}, {"charges": "0/−1", "above_valence_edge_in_hse06_ev": null, "below_conduction_edge_in_hse06_ev": null, "notes_on_hse06": ["Here there is no value, as a carrier is spread over the cell at charge 0 and −1."]}], "gained_by_the_glass_itself_in_hse06_ev": 0.02, "states_in_hse06": [{"charge": "+1", "unpaired_electrons": 0, "lowest_of_the_charges_tried_at_fermi_levels": "throughout the gap", "formation_energy_in_hse06_ev": -3.57, "formation_energy_in_r2scan_ev": -2.56, "correction_included_in_hse06_ev": 0.05, "bonds_of_the_added_F": "Sn at 2.09 Å", "unpaired_electrons_tried_in_either_method": [0], "starts": {"HSE06": 1, "r²SCAN": 6}, "largest_force_ev_per_angstrom": 0.008, "relaxed_positions_of_atoms_that_moved_over_0.15_angstrom": {"O4": [8.86, 6.7, 5.71], "O6": [0.08, 7.23, 3.49], "O9": [6.48, 7.93, 4.96], "O10": [1.45, 5.34, 7.73], "O11": [2.64, 6.42, 4.59], "O12": [10.07, 8.08, 0.74], "O13": [5.33, 0.99, 9.05], "O16": [0.09, 9.78, 6.25], "O18": [10.14, 7.61, 7.88], "O20": [10.39, 5.63, 9.95], "O21": [7.49, 6.47, 10.66], "O24": [7.82, 4.51, 1.09], "O27": [7.8, 9.16, 2.07], "O28": [5.15, 4.89, 11.95], "O32": [3.47, 2.87, 10.11], "O33": [3.1, 5.68, 2.04], "O34": [7.01, 6.9, 7.95], "O35": [1.91, 7.99, 7.58], "O40": [3.45, 0.09, -0.13], "O42": [5.99, 10.86, 4.37], "O48": [4.11, 3.9, 7.46], "O49": [7.74, 9.59, 6.83], "O50": [10.53, 5.27, 1.4], "O52": [3.73, 0.29, 2.82], "O53": [4.23, 2.51, 1.42], "O55": [8.5, 6.66, 2.93], "O56": [9.04, 9.39, 4.39], "O59": [2.04, 5.04, 10.32], "Sn63": [4.01, 10.45, 4.69], "Sn65": [2.38, 3.71, 8.54], "Sn70": [9.42, 8.53, 6.13], "Sn73": [0.78, 6.73, 8.94], "Sn75": [7.25, 6.15, 4.5], "Sn78": [9.54, 8.42, 2.68], "Sn81": [3.3, 4.21, 0.6], "Sn83": [10.07, 5.35, 3.33], "Zn84": [9.25, 6.37, 0.25], "Zn85": [6.91, 9.31, 3.68], "Zn88": [4.11, 10.55, 8.1], "Zn93": [6.28, 4.17, 2.38], "Zn94": [1.94, 7.13, 2.88], "Zn96": [8.79, 6.05, 7.72], "Zn98": [4.79, 2.7, 5.96], "Zn99": [4.86, 6.63, 1.74], "Zn100": [5.56, 1.25, 2.68], "Zn101": [7.58, 0.57, 5.63]}}, {"charge": "0", "unpaired_electrons": 1, "carriers": "some spread over the cell", "bonds_of_the_added_F": "Sn at 2.10 Å", "atoms_with_most_spin": [{"atom": "Sn73", "spin": 0.04, "from_the_added_atom_angstrom": 6.8, "bonds": "O at 1.97, O at 1.99, O at 2.02, O at 2.12, O at 2.19, O at 2.47 Å"}], "unpaired_electrons_tried_in_either_method": [1], "starts": {"HSE06": 2, "r²SCAN": 9}, "largest_force_ev_per_angstrom": 0.024, "relaxed_positions_of_atoms_that_moved_over_0.15_angstrom": {"O4": [8.86, 6.68, 5.71], "O6": [0.08, 7.22, 3.49], "O9": [6.48, 7.91, 4.96], "O10": [1.46, 5.33, 7.72], "O11": [2.63, 6.4, 4.6], "O12": [10.07, 8.08, 0.75], "O13": [5.32, 0.98, 9.05], "O16": [0.1, 9.77, 6.24], "O18": [10.15, 7.59, 7.88], "O21": [7.49, 6.46, 10.67], "O27": [7.79, 9.14, 2.07], "O28": [5.14, 4.89, 11.96], "O32": [3.47, 2.87, 10.11], "O33": [3.09, 5.67, 2.04], "O34": [7.02, 6.89, 7.95], "O35": [1.92, 7.98, 7.59], "O40": [3.44, 0.08, -0.12], "O42": [5.99, 10.85, 4.37], "O49": [7.74, 9.58, 6.83], "O50": [10.53, 5.26, 1.4], "O52": [3.73, 0.28, 2.82], "O53": [4.23, 2.51, 1.42], "O55": [8.49, 6.64, 2.94], "O56": [9.02, 9.37, 4.4], "O59": [2.02, 5.06, 10.33], "Sn63": [4.01, 10.43, 4.69], "Sn65": [2.38, 3.68, 8.52], "Sn70": [9.42, 8.52, 6.14], "Sn72": [0.27, 4.16, 11.16], "Sn73": [0.8, 6.7, 8.96], "Sn75": [7.25, 6.14, 4.51], "Sn78": [9.53, 8.41, 2.69], "Sn81": [3.3, 4.21, 0.59], "Sn83": [10.07, 5.34, 3.33], "Zn84": [9.26, 6.37, 0.24], "Zn85": [6.91, 9.29, 3.68], "Zn88": [4.1, 10.54, 8.1], "Zn93": [6.27, 4.15, 2.38], "Zn94": [1.94, 7.13, 2.89], "Zn96": [8.81, 6.04, 7.74], "Zn98": [4.8, 2.69, 5.95], "Zn99": [4.86, 6.63, 1.75], "Zn100": [5.55, 1.24, 2.68], "Zn101": [7.58, 0.54, 5.63]}}, {"charge": "−1", "unpaired_electrons": 0, "carriers": "some spread over the cell", "bonds_of_the_added_F": "Sn at 2.11 Å", "other_minima": [{"uncorrected_energy_over_this_in_hse06_ev": 0.63, "unpaired_electrons": 2}], "unpaired_electrons_tried_in_either_method": [0, 2], "starts": {"HSE06": 2, "r²SCAN": 14}, "largest_force_ev_per_angstrom": 0.051, "relaxed_positions_of_atoms_that_moved_over_0.15_angstrom": {"O4": [8.87, 6.67, 5.75], "O6": [0.07, 7.22, 3.5], "O9": [6.49, 7.9, 4.98], "O12": [10.06, 8.11, 0.75], "O16": [0.12, 9.76, 6.24], "O18": [10.22, 7.64, 7.9], "O21": [7.47, 6.46, 10.7], "O27": [7.78, 9.14, 2.08], "O28": [5.13, 4.91, 11.98], "O32": [3.46, 2.93, 10.12], "O34": [7.04, 6.89, 7.98], "O40": [3.42, 0.1, -0.11], "O42": [6.0, 10.85, 4.38], "O49": [7.74, 9.58, 6.84], "O50": [10.5, 5.29, 1.37], "O52": [3.73, 0.28, 2.83], "O53": [4.21, 2.54, 1.42], "O55": [8.49, 6.65, 2.96], "O56": [9.0, 9.37, 4.42], "O59": [1.97, 5.16, 10.37], "Sn63": [4.02, 10.42, 4.69], "Sn70": [9.43, 8.51, 6.15], "Sn71": [0.76, 9.24, 0.55], "Sn75": [7.26, 6.13, 4.54], "Sn81": [3.27, 4.25, 0.6], "Sn83": [10.07, 5.33, 3.31], "Zn84": [9.27, 6.42, 0.2], "Zn85": [6.9, 9.29, 3.7], "Zn88": [4.08, 10.53, 8.11], "Zn93": [6.24, 4.15, 2.4], "Zn94": [1.94, 7.15, 2.93], "Zn96": [8.87, 6.05, 7.82], "Zn99": [4.87, 6.64, 1.79], "Zn100": [5.54, 1.23, 2.69], "Zn101": [7.6, 0.54, 5.64]}}]}